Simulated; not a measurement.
{"formula": "CuP3O9", "space_group": "P2_12_12_1", "property": "relaxed structure and formation energy", "method": {"name": "r²SCAN", "program": "dft", "known_error": "On oxides and halides in our tests, it missed measured formation enthalpies by 0.07 eV per atom and volumes by 1% on average. Its competing phases and elements may have used any of our builds. Put on one zero, their energies agreed within 0.13 meV per atom in nine of ten, but about one magnetic run in fifty ended in another state."}, "notes": ["DFT took every step of the relaxation. No distortion of lower symmetry was looked for, except any that an order of spins or orbitals brings, so the crystal may be unstable against one.", "The hull is built from a list of measured and predicted phases of these elements, in the same method. Most of those were relaxed by a learned potential and then loosely by DFT, which in a few left the potential's cell as it was.", "In our tests the cohesive energies of 22 transition metals missed by 0.4 eV per atom on average, and a compound carries its elements' errors in proportion.", "A label such as P1 counts that element's sites, in the structure's order.", "The formation energy is relative to fcc Cu, black P (measured enthalpies usually start from red P or else from white P, which lies higher) and O₂ molecules.", "The relaxed crystal is itself among the listed phases, one from the Materials Project.", "r²SCAN can choose the wrong magnetic order, or give one to a crystal that really has none."], "caution": "Some of these results are doubtful; see the notes after them.", "values": {"formation_energy_eV_per_atom": -1.911, "energy_above_hull_meV_per_atom": 27, "cohesive_energy_eV_per_atom": 4.96, "band_gap_eV": 1.15, "gap_is_direct": true, "least_direct_gap_eV": 1.15, "density_g_per_cm3": 3.43, "volume_Å3_per_atom": 11.18, "magnetic_order": "ferromagnetic", "kind_of_order_is_decided_in_this_method": false, "net_moment_μB_per_formula_unit": 2.0, "dimensions_of_bonding": 3, "is_polar": false, "nearest_neighbours_Å": {"P–O": 1.48, "Cu–O": 1.95}, "neighbours": {"Cu": "6 O at 1.95 to 2.01 Å [CuO₆ octahedron, angles 86 to 94°]", "P1, P2 and P3": "4 O at 1.48 to 1.60 Å", "O1, O6 and O9": "2 P at 1.58 to 1.60 Å (131 to 139° apart)", "O2, O3, O4, O5, O7 and O8": "1 P at 1.48 to 1.50 Å and 1 Cu at 1.95 to 2.01 Å (P–O–Cu 124 to 167°)"}, "lowest_mixture_of_other_formulas": [{"formula": "CuP4O11", "space_group": "P-1", "share_of_atoms": 0.615, "formation_energy_eV_per_atom": -2.038, "structure_is_from": "the Materials Project"}, {"formula": "CuP2O6", "space_group": "C2/c", "share_of_atoms": 0.346, "formation_energy_eV_per_atom": -1.973, "structure_is_from": "the Materials Project"}, {"formula": "O2", "space_group": "C2/m", "share_of_atoms": 0.038, "formation_energy_eV_per_atom": -0.028, "structure_is_from": "the Materials Project"}], "energy_above_that_mixture_meV_per_atom": 27}, "structure": {"cell": {"a": 8.221, "b": 8.393, "c": 8.429}, "sites": [["Cu", "4a", 0.134, 0.143, 0.3527], ["P", "4a", 0.0307, 0.6811, 0.8137], ["P", "4a", 0.1757, 0.5117, 0.3086], ["P", "4a", 0.21, 0.1916, 0.9505], ["O", "4a", 0.0462, 0.2253, 0.8526], ["O", "4a", 0.0896, 0.3711, 0.3765], ["O", "4a", 0.106, 0.1266, 0.582], ["O", "4a", 0.102, 0.5965, 0.1695], ["O", "4a", 0.1331, 0.8161, 0.8725], ["O", "4a", 0.1429, 0.5355, 0.7602], ["O", "4a", 0.1602, 0.1556, 0.1156], ["O", "4a", 0.1792, 0.9149, 0.3584], ["O", "4a", 0.2094, 0.6348, 0.4487]], "relaxed_in": "r²SCAN", "before_relaxation": {"source": "a calculated one from the Materials Project", "space_group": "P2_12_12_1", "cell": {"a": 8.383, "b": 8.5, "c": 8.583}, "sites": [["Cu", "4a", 0.1314, 0.1451, 0.3496], ["P", "4a", 0.0351, 0.6782, 0.8147], ["P", "4a", 0.1761, 0.5153, 0.3085], ["P", "4a", 0.2088, 0.1879, 0.9451], ["O", "4a", 0.0469, 0.2213, 0.8472], ["O", "4a", 0.0888, 0.376, 0.3754], ["O", "4a", 0.0978, 0.1234, 0.5787], ["O", "4a", 0.1039, 0.6022, 0.172], ["O", "4a", 0.1365, 0.814, 0.8705], ["O", "4a", 0.1456, 0.5342, 0.7581], ["O", "4a", 0.1595, 0.1478, 0.1074], ["O", "4a", 0.1798, 0.9158, 0.3519], ["O", "4a", 0.2132, 0.6381, 0.4467]]}}, "notes_on_the_results": {"notes": ["Through its 6 O, Cu shares corners with 6 P. Through its 4 O, each P shares corners with 2 Cu and 2 P (P–O–P 131 to 139°).", "Started from a learned potential's guess instead, DFT ends with 40 of the 52 atoms over 0.15 Å from the places that are given, by up to 0.27 Å for O, in a cell that is strained by up to 9%, and with other spins. That is 1570 meV higher for all 52 atoms together, or 30 meV per atom.", "Learned potentials relaxed some other structures of this formula and put them higher, and DFT didn't calculate them, so one may still be lower.", "The magnetic order is undecided, since the lowest states are too close to rank with confidence.", "The gap depends on the order: in r²SCAN and on the same k-points, another state, with opposed spins and no net moment, has a gap that is 0.08 eV wider.", "The band gap is direct, at Γ. Both edges of the gap belong to the minority spin. The conduction bands are as low at a point near k = (0.25, 0.25, 0), to within 0.01 eV. Here k is in the reciprocal axes of the conventional cell.", "Without a U, the gap in r²SCAN of a compound with moments on an open d shell can be several times too narrow."]}, "run_times": {"relaxation_and_ground_state": ["The learned potential PET-MAD, first guess at the structure, which DFT may not use (52 atoms): 27 s on 4 vCPUs (AMD EPYC).", "r²SCAN single point, 20 runs: from 13 s (52 atoms, 3×3×3 k-mesh, light settings) to 5.4 min (104 atoms, 48 k-points, spin-polarised) on 16 vCPUs (Intel Xeon), summing to 18 min.", "r²SCAN relaxation, 3 runs (52 atoms): from 44 s (3×3×3 k-mesh, spin-polarised, 4 steps) to 75 s (36 k-points, 8 steps) on 16 vCPUs (Intel Xeon), summing to 2.8 min.", "r²SCAN single point with band energies, 2 runs (52 atoms, 96 k-points, spin-polarised): 1.9 min (bands at 43 k-points) and 2.5 min (bands at 18 k-points) on 16 vCPUs (Intel Xeon).", "Together these used 6.8 vCPU-hours."]}}